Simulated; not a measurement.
{"formula": "Pt2MnSi", "space_group": "Cmcm", "property": "magnetic moments under pressure", "method": {"name": "r²SCAN, from cells of slightly less and more volume with the shape and atoms relaxed, at 0 K", "program": "dft", "known_error": "In our tests of r²SCAN on three strongly magnetic metals, the net moment's fall with pressure was within 12% of the measured one in two of them, but three times too small in YFe₂, and in 29 crystals whose d ln m/d ln V was 1 or more, another meta-GGA found no magnetic order in half, and typically differed by a factor of two in the rest."}, "notes": ["The values leave out spin–orbit coupling.", "The remaining notes are on the crystal's structure and ground state.", "r²SCAN can give a metal moments that are too large, or that the real one lacks, and can choose the wrong order."], "caution": "The crystal's structure or ground state is in some doubt; see the notes after the results.", "structure": {"cell": {"a": 3.401, "b": 10.107, "c": 6.941}, "sites": [["Pt", "8f", 0, 0.1341, 0.0421], ["Mn", "4c", 0, 0.4662, 0.25], ["Si", "4c", 0, 0.7389, 0.25]], "relaxed_in": "r²SCAN", "starting_structure": "a calculated one from the Alexandria database"}, "values": {"log_moment_slope_with_log_volume": 0.28, "hydrostatic_bulk_modulus_GPa": 180}, "ground_state": {"method": "r²SCAN", "program": "dft", "energy_above_hull_meV_per_atom": 2, "magnetic_order": "ferromagnetic", "kind_of_order_is_decided_in_this_method": false}, "notes_on_the_results": {"notes": ["With 2% less and more volume (steps of 0.02 in ln V), and the shape and atoms relaxed, in the same magnetic order, the pressure changes by +3.78 and −3.42 GPa, which is a bulk modulus of 180 GPa. Each 1% of volume changes a by 0.55%, b by 0.31% and c by 0.14%.", "The integral of the spin density's size, which is 1.18 μB per atom, changes by −0.57% when squeezed and by +0.56% when stretched, so d ln m/d ln V is 0.28. The net moment changes by −0.005 and +0.005 μB per formula unit.", "The remaining notes are on the crystal's structure and ground state.", "The magnetic order is undecided, since the lowest states are too close to rank with confidence."]}, "run_times": {"this_property": ["r²SCAN relaxation in a fixed cell, 6 runs (8 atoms, 750 k-points, spin-polarised): from 11 s to 49 s (both of those: 3 steps) on 16 vCPUs, summing to 2.7 min."]}}